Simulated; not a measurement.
{"material": "amorphous SiO₂/largely crystalline HfO₂ with an oxide layer of 75% La and 25% Ba", "family": "dipole layers between amorphous silica and largely crystalline hafnia", "design": {"dopant": "La", "codopant": "Ba", "share": 25}, "added_cations_1e14_per_cm2": {"Ba": 1.81, "La": 5.44}, "method": "Learned potentials made this structure. NEP89 quenched the two films, and PET-MAD relaxed them, and then, with every mass set to 25 u, melted the middle of the stack at 5000 K, held it at 3200 K for 4.5 ps, cooled it to 1400 K in 9 ps and then to 100 K, and relaxed it. r²SCAN at 500 eV (PAW, Γ point, dipole correction) then relaxed it for up to 12 steps, towards 0.12 eV/Å. Atoms tagged 0 stayed where the potentials put them, and those tagged 2 moved as one body. The undoped stacks' and crystalline oxides' values were calculated beforehand in the DFT code, with the same PAW files. A threshold shift is the vacuum step of a blank, which is the same stack with a layer of HfO₂, less this stack's.", "check_against_measurements": "This method missed its check: for six elements, differences between mean shifts were 0.32 V off, where 0.25 was allowed and predicting no change gives 0.44. That supports a large change's direction, and not its size. The other quantities are unchecked. No measured shift was compared for Ba.", "limits": "There is no silicon channel, gate metal or fixed charge, and the layer was put at the interface by hand. The potentials have no explicit long-range electrostatics. PET-MAD's energies favour large dipoles more than r²SCAN's do, so it probably exaggerates differences between layers. The slab's free faces can set its gap. The melt's height is fixed by an assumed volume for each oxide, which the added thickness mostly repeats.", "note": "This is one small glass. Its step scatters from glass to glass by 0.6 to 1.2 V, depending on the layer, so only the mean of many is a prediction. A state's shares are as the DFT code divides it among the atoms, and another division would give other shares.", "zero_of_the_shifts": "The blank only adds HfO₂ to HfO₂, which should shift nothing, yet its vacuum step lies 0.26 ± 0.05 V from that of the stack with no layer, for an unknown cause. So the zero of these shifts is unsure by about that much, and those from the blank were mostly more negative than the measured ones.", "threshold_shift_of_all_cells_V": {"mean": -0.888, "standard_error": 0.074, "cells": 128, "mean_from_the_stack_with_no_layer": -0.624}, "r2SCAN": {"vacuum_step_hafnia_less_silica_eV": -1.114, "slab_gap_eV": 4.109, "highest_filled_state_shares": {"Si": 0.01, "O": 0.91, "Hf": 0.01, "Ba": 0.0, "La": 0.07}, "lowest_empty_state_shares": {"Si": 0.0, "O": 0.41, "Hf": 0.55, "Ba": 0.0, "La": 0.03}, "threshold_shift_V": -0.978, "largest_force_left_eV_per_angstrom": 0.109, "dopants": {"Ba": {"effective_coordination_number": 5.85, "oxygen_bond_angstrom": 2.666, "share_of_its_oxygens_on_Si": 0.64, "share_of_its_oxygens_on_Hf": 0.36}, "La": {"effective_coordination_number": 4.99, "oxygen_bond_angstrom": 2.397, "share_of_its_oxygens_on_Si": 0.46, "share_of_its_oxygens_on_Hf": 0.5}}, "Si_O_Si_bridges": 42, "oxygens_on_one_Si": 12, "O_O_bonds": 0}, "structure_from_the_learned_potentials": {"cell_angstrom": [10.5, 10.5, 30.0], "elements": "Si O Si Si Si O O O O Si O O Si O O O O O Si O O Si O O Si Si O Si O Si O O O O Si O O Si O Si O O O Si Si O Si Si Si O Si O O O Si O O O O O O O O Si O O O O O Si O O O Hf Hf Hf Hf Hf Hf O Hf O Hf O O O O O Hf Hf O O O O Hf O O O Hf O O O O O Hf O O O O Hf Hf Hf Hf O O O O O O O O Hf O Hf O O O Hf O O O O Hf O O O O Hf O Hf O O Hf O O Ba O O La O O O La La La O La O O Ba La O O", "tags": "1111011000111011111000110010011000100100011110010011110001100100001101111212212111112121222112222111121212112122121122111121122111221122222212221111111111111111111", "positions_angstrom": [[9.409, 8.093, 12.334], [9.552, 9.719, 12.548], [5.911, 9.152, 11.378], [2.405, 7.574, 9.774], [8.864, 7.868, 6.593], [0.185, 1.285, 10.96], [1.757, 6.377, 10.699], [5.533, 2.681, 6.93], [7.373, 4.471, 6.29], [2.384, 2.802, 9.146], [2.871, 7.011, 13.14], [9.149, 3.626, 10.587], [3.065, 2.62, 16.506], [10.433, 10.126, 8.821], [4.852, 10.14, 10.689], [8.44, 1.23, 9.877], [9.162, 7.932, 10.707], [3.055, 1.473, 9.881], [7.994, 7.472, 9.673], [9.747, 3.645, 5.642], [7.304, 3.575, 8.735], [9.928, 2.061, 6.022], [8.308, 7.547, 13.326], [0.379, 7.476, 12.701], [4.35, 5.27, 9.05], [6.373, 3.944, 7.441], [2.486, 8.855, 10.711], [0.784, 9.171, 7.809], [3.167, 4.187, 8.931], [1.953, 3.567, 11.862], [1.611, 2.373, 12.856], [6.188, 0.344, 5.912], [8.029, 0.079, 7.757], [1.421, 7.861, 8.495], [9.293, 2.023, 11.004], [2.064, 2.247, 7.683], [4.922, 0.519, 8.264], [5.096, 3.47, 11.35], [10.311, 8.581, 6.672], [8.949, 4.845, 6.423], [3.718, 6.763, 9.13], [1.327, 4.894, 12.662], [7.053, 10.086, 12.0], [8.547, 4.44, 9.306], [4.594, 0.94, 9.783], [1.906, 10.106, 7.126], [2.13, 1.106, 6.549], [8.249, 0.17, 12.936], [5.07, 1.144, 6.764], [5.334, 5.141, 7.782], [4.131, 7.826, 13.804], [5.152, 8.28, 12.543], [5.411, 2.203, 10.371], [7.959, 5.849, 9.904], [7.746, 10.481, 6.151], [3.649, 1.097, 5.966], [9.071, 6.394, 5.918], [5.234, 4.863, 10.407], [6.057, 3.476, 12.612], [9.815, 1.931, 7.651], [0.899, 1.515, 5.551], [3.695, 9.062, 14.731], [9.45, 4.824, 7.98], [9.256, 0.728, 8.59], [8.181, 7.773, 8.078], [7.981, 8.925, 5.712], [3.559, 3.636, 11.812], [8.628, 1.73, 12.496], [8.751, 1.072, 5.434], [1.595, 6.473, 12.292], [6.598, 8.072, 10.328], [1.401, 3.381, 10.326], [5.487, 9.065, 20.692], [7.076, 9.136, 24.137], [10.329, 6.043, 16.718], [8.826, 6.552, 23.038], [5.324, 1.301, 23.035], [3.452, 4.86, 20.403], [5.324, 6.55, 23.039], [8.792, 3.888, 20.193], [7.052, 4.956, 20.462], [7.057, 6.221, 18.937], [7.153, 10.211, 20.42], [4.985, 6.711, 14.634], [1.823, 10.431, 24.506], [3.362, 8.409, 19.76], [0.079, 5.144, 22.558], [1.799, 6.278, 20.789], [0.075, 9.139, 24.137], [1.824, 6.551, 23.042], [0.071, 10.393, 22.553], [1.849, 0.536, 20.822], [1.755, 3.776, 20.278], [3.573, 10.388, 22.551], [0.075, 3.887, 24.139], [7.076, 2.414, 22.747], [1.822, 2.737, 24.563], [5.284, 6.25, 20.907], [8.808, 7.578, 19.227], [4.789, 8.102, 17.351], [8.844, 6.33, 20.907], [8.826, 7.988, 24.564], [7.145, 8.715, 18.797], [5.324, 10.429, 24.508], [5.374, 7.631, 19.26], [0.076, 7.669, 22.747], [1.854, 3.686, 16.188], [7.039, 0.971, 18.909], [8.823, 10.43, 24.512], [3.72, 10.27, 20.453], [8.826, 1.301, 23.037], [3.575, 9.137, 24.136], [10.468, 10.268, 20.396], [1.824, 7.991, 24.566], [4.178, 0.394, 18.584], [10.304, 0.543, 18.599], [7.077, 10.387, 22.552], [3.574, 7.663, 22.75], [0.304, 8.372, 19.446], [3.631, 5.994, 18.752], [5.266, 1.147, 20.868], [5.344, 2.129, 18.817], [0.074, 2.421, 22.744], [3.857, 9.887, 16.709], [9.288, 7.705, 17.058], [7.076, 7.664, 22.748], [8.822, 5.179, 24.509], [1.96, 7.519, 18.714], [8.88, 1.037, 20.912], [10.312, 5.764, 18.686], [5.325, 2.737, 24.562], [3.571, 5.136, 22.556], [0.119, 4.876, 20.505], [5.353, 3.792, 20.09], [7.072, 5.138, 22.554], [3.574, 2.414, 22.748], [5.323, 5.178, 24.511], [3.573, 3.885, 24.139], [8.826, 2.738, 24.565], [1.822, 1.303, 23.034], [0.662, 0.418, 14.376], [5.325, 7.988, 24.562], [7.075, 3.885, 24.137], [1.824, 5.18, 24.518], [2.61, 1.075, 16.365], [6.657, 5.883, 12.581], [5.532, 0.35, 16.163], [1.752, 6.535, 16.779], [3.785, 5.45, 16.396], [2.088, 9.082, 17.452], [7.786, 0.174, 14.448], [9.418, 1.749, 16.251], [6.432, 2.139, 15.281], [0.158, 2.837, 14.678], [1.497, 0.039, 12.254], [9.504, 4.754, 15.583], [8.824, 2.304, 18.361], [8.785, 9.019, 20.654], [6.573, 2.976, 17.436], [7.018, 8.586, 15.827], [0.274, 10.239, 16.414], [3.685, 3.066, 17.974], [4.27, 3.146, 15.506]]}, "structure_after_r2SCAN": {"cell_angstrom": [10.5, 10.5, 30.0], "elements": "Si O Si Si Si O O O O Si O O Si O O O O O Si O O Si O O Si Si O Si O Si O O O O Si O O Si O Si O O O Si Si O Si Si Si O Si O O O Si O O O O O O O O Si O O O O O Si O O O Hf Hf Hf Hf Hf Hf O Hf O Hf O O O O O Hf Hf O O O O Hf O O O Hf O O O O O Hf O O O O Hf Hf Hf Hf O O O O O O O O Hf O Hf O O O Hf O O O O Hf O O O O Hf O Hf O O Hf O O Ba O O La O O O La La La O La O O Ba La O O", "tags": "1111011000111011111000110010011000100100011110010011110001100100001101111212212111112121222112222111121212112122121122111121122111221122222212221111111111111111111", "positions_angstrom": [[9.454, 8.063, 12.231], [9.578, 9.691, 12.331], [5.946, 9.169, 11.304], [2.393, 7.538, 9.762], [8.864, 7.868, 6.593], [0.184, 1.338, 10.983], [1.674, 6.326, 10.607], [5.533, 2.681, 6.93], [7.373, 4.471, 6.29], [2.384, 2.802, 9.146], [2.882, 6.784, 13.004], [9.131, 3.621, 10.586], [2.917, 2.813, 16.046], [10.433, 10.126, 8.821], [4.875, 10.173, 10.666], [8.429, 1.211, 9.876], [9.27, 7.838, 10.617], [3.054, 1.473, 9.885], [8.034, 7.45, 9.65], [9.747, 3.645, 5.642], [7.304, 3.575, 8.735], [9.928, 2.061, 6.022], [8.317, 7.601, 13.22], [0.388, 7.42, 12.684], [4.35, 5.27, 9.05], [6.373, 3.944, 7.441], [2.509, 8.78, 10.743], [0.784, 9.171, 7.809], [3.167, 4.187, 8.931], [1.99, 3.53, 11.822], [1.795, 2.321, 12.822], [6.188, 0.344, 5.912], [8.029, 0.079, 7.757], [1.421, 7.861, 8.495], [9.273, 2.017, 10.995], [2.064, 2.247, 7.683], [4.922, 0.519, 8.264], [5.106, 3.512, 11.316], [10.311, 8.581, 6.672], [8.949, 4.845, 6.423], [3.718, 6.763, 9.13], [1.223, 4.809, 12.57], [7.012, 10.094, 12.063], [8.542, 4.44, 9.302], [4.599, 0.966, 9.771], [1.906, 10.106, 7.126], [2.13, 1.106, 6.549], [8.325, 0.106, 12.894], [5.07, 1.144, 6.764], [5.334, 5.141, 7.782], [4.038, 7.833, 13.508], [5.126, 8.19, 12.314], [5.399, 2.246, 10.334], [7.931, 5.837, 9.896], [7.746, 10.481, 6.151], [3.649, 1.097, 5.966], [9.071, 6.394, 5.918], [5.278, 4.894, 10.385], [6.055, 3.444, 12.593], [9.815, 1.931, 7.651], [0.899, 1.515, 5.551], [3.428, 9.135, 14.215], [9.45, 4.824, 7.98], [9.256, 0.728, 8.59], [8.181, 7.773, 8.078], [7.981, 8.925, 5.712], [3.575, 3.758, 11.749], [8.584, 1.703, 12.476], [8.751, 1.072, 5.434], [1.536, 6.376, 12.199], [6.688, 8.144, 10.264], [1.396, 3.374, 10.304], [5.193, 9.219, 20.205], [6.805, 9.262, 23.628], [10.053, 6.181, 16.184], [8.555, 6.678, 22.53], [5.052, 1.426, 22.527], [3.167, 4.982, 19.903], [5.053, 6.676, 22.531], [8.508, 4.038, 19.778], [6.768, 5.099, 19.962], [6.762, 6.351, 18.424], [6.883, 10.32, 19.918], [4.952, 6.857, 14.447], [1.552, 10.557, 23.998], [3.047, 8.582, 19.292], [-0.192, 5.269, 22.05], [1.516, 6.399, 20.294], [-0.196, 9.265, 23.629], [1.553, 6.676, 22.534], [-0.2, 10.519, 22.045], [1.569, 0.686, 20.332], [1.472, 3.906, 19.769], [3.302, 10.514, 22.043], [-0.196, 4.012, 23.631], [6.805, 2.539, 22.239], [1.551, 2.863, 24.055], [5.015, 6.401, 20.418], [8.532, 7.683, 18.738], [4.416, 8.278, 16.932], [8.57, 6.471, 20.406], [8.555, 8.114, 24.056], [6.86, 8.831, 18.319], [5.053, 10.555, 24.0], [5.063, 7.776, 18.805], [-0.195, 7.795, 22.239], [1.694, 3.868, 15.742], [6.755, 1.058, 18.39], [8.552, 10.555, 24.004], [3.434, 10.425, 19.945], [8.555, 1.427, 22.529], [3.304, 9.262, 23.628], [10.203, 10.364, 19.909], [1.553, 8.116, 24.058], [3.909, 0.548, 18.08], [10.038, 0.676, 18.141], [6.806, 10.512, 22.044], [3.303, 7.788, 22.242], [0.028, 8.491, 18.924], [3.365, 6.162, 18.288], [4.999, 1.292, 20.367], [5.088, 2.285, 18.39], [-0.197, 2.547, 22.236], [3.543, 10.086, 16.216], [9.017, 7.832, 16.59], [6.804, 7.789, 22.24], [8.55, 5.305, 24.001], [1.708, 7.715, 18.154], [8.607, 1.151, 20.402], [9.977, 5.83, 18.146], [5.054, 2.863, 24.053], [3.3, 5.262, 22.048], [-0.139, 5.03, 19.998], [5.077, 3.935, 19.666], [6.801, 5.263, 22.045], [3.303, 2.54, 22.24], [5.052, 5.304, 24.003], [3.302, 4.011, 23.631], [8.555, 2.863, 24.057], [1.551, 1.428, 22.526], [0.404, 0.502, 14.148], [5.054, 8.114, 24.054], [6.804, 4.011, 23.629], [1.553, 5.306, 24.01], [2.463, 1.292, 15.83], [6.741, 5.859, 12.609], [5.28, 0.414, 15.599], [1.463, 6.684, 16.285], [3.552, 5.604, 15.958], [1.753, 9.27, 16.912], [7.996, 0.008, 14.434], [9.015, 2.017, 15.838], [6.378, 2.216, 14.936], [0.004, 2.91, 14.364], [1.563, 0.029, 12.247], [9.279, 4.925, 14.979], [8.557, 2.454, 18.012], [8.516, 9.131, 20.159], [6.356, 3.185, 17.09], [6.697, 8.627, 15.558], [-0.327, 10.236, 16.028], [3.452, 3.226, 17.558], [4.167, 3.36, 15.126]]}, "run_times": ["melt and quench of 2 cells with the learned potential PET-MAD, 64 runs (163 atoms): 2,052 to 6,384 s each on 4 vCPUs (AMD EPYC, Intel Xeon).", "r²SCAN relaxation, 128 runs (163 atoms): 150 to 1,364 s each on 16 vCPUs (AMD EPYC, Intel Xeon).", "HSE06 single point, 4 runs (163 atoms): 572 to 714 s each on 16 vCPUs (AMD EPYC)."]}